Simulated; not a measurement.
{"formula": "SrPdIn4", "space_group": "Cmcm", "property": "phonon spectrum", "method": {"name": "harmonic phonons by finite displacements in r²SCAN", "program": "The DFT code for the forces and phonopy 4.13 for the interpolation, with our own scripts for the force constants and sums", "known_error": "In our tests on crystals that r²SCAN makes metals without moments, the entropy at 298 K was typically 2% from the measured one and at worst 13% too low (13 crystals), the highest optical frequency at Γ, without any longitudinal shift, typically 4% and at worst 14% (14), and the zone's boundary wasn't tested."}, "notes": ["The force constants are from frozen waves at 12 distinct wavevectors, on a superlattice that is at least 15 Å across.", "The k-mesh stands for a supercell 44 Å across, and not the 48 or more that we aim at in a metal, to keep within our limits on one calculation's memory and time.", "The electrons are smeared by 0.15 eV, which weakens any anomaly that comes from the Fermi surface.", "The sums over the modes are given whether or not the crystal survives to each temperature, and leave out anharmonicity, thermal expansion and the electrons' part.", "The k-points can move a metal's low modes far: in our tests a denser mesh raised one by half in one metal, and made a large imaginary one real in another.", "An instability that the Fermi surface causes between the calculated wavevectors could be missed, as could a weak one to a uniform strain.", "The Debye temperature is that of a Debye spectrum with the same mean frequency, and can lie far from the usual one, which rests on the sound waves.", "The dispersion's lines are in the reciprocal axes of the conventional cell, and run from Γ up to the wave that doubles the primitive cell. A point with * is interpolated, which is least sure for the lowest branches, and can make a real mode imaginary.", "Wavevectors q are in the reciprocal axes of the conventional cell. After ≡ comes the shortest equivalent one."], "structure": {"cell": {"a": 4.583, "b": 17.196, "c": 7.516}, "sites": [["Sr", "4c", 0, 0.3766, 0.25], ["Pd", "4c", 0, 0.7251, 0.25], ["In", "4a", 0, 0, 0], ["In", "4c", 0, 0.5697, 0.25], ["In", "8f", 0, 0.1851, 0.0511]], "relaxed_in": "r²SCAN", "starting_structure": "a calculated one from the Materials Project"}, "values": {"has_imaginary_modes": false, "highest_frequency_cm-1": 182, "optical_frequencies_at_gamma_cm-1": [42, 50, 58, 60, 60, 61, 67, 72, 73, 80, 80, 85, 90, 94, 95, 97, 99, 102, 105, 114, 116, 120, 120, 121, 123, 146, 148, 150, 155, 157, 161, 169, 179], "frequencies_at_zone_boundary_cm-1": {"q = (1/2, 1/2, 0)": [28, 43, 50, 51, 52, 58, 61, 63, 65, 69, 73, 77, 78, 80, 81, 83, 91, 98, 99, 100, 101, 107, 112, 116, 118, 122, 123, 125, 137, 138, 157, 157, 165, 165, 176, 177], "q = (1, 0, 0) ≡ (0, 1, 0)": [29, 32, 32, 35, 53, 58, 61, 65, 66, 67, 68, 71, 72, 77, 78, 80, 84, 96, 97, 105, 106, 111, 112, 113, 117, 124, 126, 129, 140, 145, 150, 155, 157, 161, 169, 182], "q = (0, 0, 1/2)": [37, 37, 46, 46, 52, 52, 62, 62, 65, 65, 72, 72, 82, 82, 82, 82, 92, 92, 94, 94, 100, 100, 108, 108, 126, 126, 128, 128, 139, 139, 149, 149, 163, 163, 178, 178], "q = (1, 0, 1/2) ≡ (0, 1, 1/2)": [40, 40, 48, 48, 57, 57, 60, 60, 63, 63, 74, 74, 77, 77, 83, 83, 94, 94, 94, 94, 101, 101, 116, 116, 122, 122, 126, 126, 135, 135, 149, 149, 166, 166, 178, 178], "q = (1/2, 1/2, 1/2)": [43, 43, 54, 54, 59, 59, 64, 64, 71, 71, 72, 72, 80, 80, 81, 81, 90, 90, 100, 100, 104, 104, 108, 108, 124, 124, 132, 132, 140, 140, 146, 146, 172, 172, 173, 173]}, "dispersion_cm-1": {"(ζ, 0, 0)": {"ζ = 0": [0, 0, 0, 42, 50, 58, 60, 60, 61, 67, 72, 73, 80, 80, 85, 90, 94, 95, 97, 99, 102, 105, 114, 116, 120, 120, 121, 123, 146, 148, 150, 155, 157, 161, 169, 179], "ζ = 1/2*": [28, 43, 48, 52, 52, 57, 63, 63, 66, 69, 73, 76, 79, 80, 80, 86, 89, 96, 99, 101, 105, 106, 112, 116, 116, 122, 123, 125, 137, 138, 157, 157, 165, 165, 176, 177], "ζ = 1": [29, 32, 32, 35, 53, 58, 61, 65, 66, 67, 68, 71, 72, 77, 78, 80, 84, 96, 97, 105, 106, 111, 112, 113, 117, 124, 126, 129, 140, 145, 150, 155, 157, 161, 169, 182]}, "(0, ζ, 0)": {"ζ = 0": [0, 0, 0, 42, 50, 58, 60, 60, 61, 67, 72, 73, 80, 80, 85, 90, 94, 95, 97, 99, 102, 105, 114, 116, 120, 120, 121, 123, 146, 148, 150, 155, 157, 161, 169, 179], "ζ = 1/2*": [18, 18, 35, 39, 45, 56, 61, 63, 64, 66, 71, 74, 75, 79, 80, 85, 91, 95, 97, 99, 107, 108, 113, 115, 118, 120, 124, 128, 143, 145, 150, 155, 157, 162, 168, 181], "ζ = 1": [29, 32, 32, 35, 53, 58, 61, 65, 66, 67, 68, 71, 72, 77, 78, 80, 84, 96, 97, 105, 106, 111, 112, 113, 117, 124, 126, 129, 140, 145, 150, 155, 157, 161, 169, 182]}, "(0, 0, ζ)": {"ζ = 0": [0, 0, 0, 42, 50, 58, 60, 60, 61, 67, 72, 73, 80, 80, 85, 90, 94, 95, 97, 99, 102, 105, 114, 116, 120, 120, 121, 123, 146, 148, 150, 155, 157, 161, 169, 179], "ζ = 1/4*": [20, 25, 34, 45, 54, 56, 57, 60, 62, 66, 67, 78, 80, 84, 87, 88, 89, 92, 92, 99, 100, 102, 110, 116, 118, 125, 126, 127, 143, 143, 146, 154, 159, 164, 173, 179], "ζ = 1/2": [37, 37, 46, 46, 52, 52, 62, 62, 65, 65, 72, 72, 82, 82, 82, 82, 92, 92, 94, 94, 100, 100, 108, 108, 126, 126, 128, 128, 139, 139, 149, 149, 163, 163, 178, 178]}}, "density_of_states": {"bin_width_cm-1": 10, "percent_of_modes": [0, 0, 1, 3, 5, 8, 11, 10, 8, 9, 8, 6, 7, 5, 4, 4, 4, 6, 0]}, "mean_frequency_cm-1": 99, "mean_frequency_by_element_cm-1": {"Sr": 107, "Pd": 118, "In": 93}, "debye_temperature_of_the_mean_frequency_K": 191, "widest_gap_cm-1": 0, "zero_point_energy_meV_per_atom": 18.5, "vibrational_free_energy_meV_per_atom": {"50 K": 17, "100 K": 9, "200 K": -21, "298 K": -63, "600 K": -236, "1000 K": -526}, "vibrational_entropy_J_per_K_mol_atoms": {"50 K": 8.4, "100 K": 20.5, "200 K": 36.2, "298 K": 45.8, "600 K": 63.0, "1000 K": 75.7}, "isochoric_heat_capacity_J_per_K_mol_atoms": {"50 K": 13.6, "100 K": 20.8, "200 K": 23.8, "298 K": 24.4, "600 K": 24.8, "1000 K": 24.9}, "isochoric_specific_heat_at_298_K_J_per_g_K": 0.224, "mean_on_site_force_constant_N_per_m": {"Sr": 63, "Pd": 100, "In": 69}, "rms_displacement_along_one_axis_at_298_K_Å": {"Sr": 0.106, "Pd": 0.099, "In": 0.116}, "rms_displacement_along_one_axis_at_0_K_Å": {"Sr": 0.045, "Pd": 0.041, "In": 0.044}, "rms_displacement_by_axis_at_298_K_Å": {"Sr": {"a": 0.102, "b": 0.098, "c": 0.117}, "Pd": {"a": 0.096, "b": 0.099, "c": 0.102}, "In": {"a": 0.115, "b": 0.108, "c": 0.125}}}, "ground_state": {"method": "r²SCAN", "program": "dft", "energy_above_hull_meV_per_atom": 2, "magnetic_order": "none"}, "notes_on_the_results": {"notes": ["The zone's boundary is listed only where a wave doubles the cell. The softest mode there has 99% of its kinetic energy on In. In moves furthest.", "The spectrum has no gap wider than 6 cm⁻¹."]}, "run_times": {"this_property": ["r²SCAN single point (12 atoms, 288 k-points): 47 s on 4 vCPUs (AMD EPYC).", "r²SCAN single point, 103 runs: from 27 s (12 atoms, 288 k-points) to 12 min (72 atoms, 48 k-points) on 16 vCPUs (AMD EPYC), summing to 6.0 h.", "phonopy, phonon spectrum and thermal properties from given force constants (12 atoms): 2 s on 4 vCPUs (AMD EPYC).", "phonopy, phonon density of states from given force constants (12 atoms): 2 s on 4 vCPUs (AMD EPYC).", "phonopy, phonon dispersion from given force constants (12 atoms): 1 s on 4 vCPUs (AMD EPYC).", "Together these used 96 vCPU-hours."]}}